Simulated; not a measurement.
{"formula": "MgSiO3", "space_group": "C2/c", "property": "surface energy and band edges", "of": {"face": "(1 1 0)", "termination": "O, with Mg at 0.42 Å beneath it as cut"}, "method": {"name": "r²SCAN on a slab, with HSE06 for the band edges that are marked so", "program": "dft", "known_error": "In our tests on ten faces, ionisation energies were on average 0.4 eV off in HSE06 and 0.8 in r²SCAN, and up to 1.1 and 1.7 too low (MgO), and seven faces' affinities 0.3 and 0.4 eV off on average, and up to 0.9 and 1.2; the surface energy is untested."}, "notes": ["The band edges are the crystal's own, and leave out the face's states in the gap.", "The cut breaks 18.9 Mg–O (2.04 to 2.15 Å) bonds per nm², for the two new faces together.", "The slab is bare and stoichiometric. A learned potential (PET-OMat) chose its cut and starting positions, from which r²SCAN relaxed it, with its middle held. A reconstruction may have been missed.", "The remaining notes are on the crystal's structure and ground state.", "A real form can lie above another if it is made at high pressure or temperature. DFT can also misrank two forms, as r²SCAN puts rutile above anatase, and hcp Co above bcc.", "The gap in r²SCAN is typically 20 to 30% too narrow, by our tests."], "structure": {"cell": {"a": 9.39, "b": 8.818, "c": 4.993, "beta": 102.45}, "sites": [["Mg", "4e", 0, 0.0958, 0.25], ["Mg", "4e", 0, 0.7286, 0.25], ["Si", "8f", 0.2017, 0.4095, 0.2853], ["O", "8f", 0.1211, 0.2656, 0.1322], ["O", "8f", 0.1218, 0.0916, 0.6408], ["O", "8f", 0.1469, 0.4419, 0.5785]], "relaxed_in": "r²SCAN", "starting_structure": "a calculated one from the Materials Project", "slab": {"atoms": 60, "thickness_A": 19.1, "surface_cell": {"a": 4.99, "b": 6.44, "gamma": 81.0}}}, "values": {"surface_energy_J_per_m2": 1.11, "ionisation_energy_eV": 7.73, "electron_affinity_eV": 2.16, "ionisation_energy_hse06_eV": 8.58, "electron_affinity_hse06_eV": 1.94, "gap_at_face_eV": 4.95, "filled_surface_states_above_valence_top_eV": 0.46, "empty_surface_states_below_conduction_bottom_eV": 0.17, "tensile_surface_stress_averaged_over_directions_N_per_m": 1.6, "outer_atoms_move_out_from_slab_middle_A": {"O": 0.04}}, "ground_state": {"method": "r²SCAN", "program": "dft", "energy_above_hull_meV_per_atom": 9, "magnetic_order": "none"}, "notes_on_the_results": {"notes": ["The remaining notes are on the crystal's structure and ground state.", "The crystal lies 9 meV per atom above another structure of this formula, a measured one (COD 1548551) in space group P2_1/c."]}, "run_times": {"this_property": ["The learned potential PET-OMat, first guess at the structure, which DFT may not use (20 atoms): 11 s on 4 vCPUs (Intel Xeon).", "The learned potential PET-OMat, screening and relaxations of candidate slabs, 4 runs: from 2.3 min (at most 128 atoms, 1 face) to 13 min (at most 128 atoms, 14 faces) on 16 vCPUs (AMD EPYC), summing to 27 min.", "r²SCAN relaxation in a fixed cell, 6 runs (cell with vacuum): from 12 s (40 atoms, 12 k-points, 6 steps) to 29 s (100 atoms, 9 k-points, 5 steps) on 16 vCPUs (AMD EPYC), summing to 2.2 min.", "r²SCAN single point, 8 runs (cell with vacuum): from 12 s (40 atoms, 20 k-points) to 41 s (100 atoms, 16 k-points) on 16 vCPUs (AMD EPYC), summing to 2.8 min.", "r²SCAN single point, 4 runs: from 7 s (20 atoms, 80 k-points) to 12 s (40 atoms, 6 k-points, cell with vacuum) on 4 vCPUs (AMD EPYC), summing to 35 s.", "r²SCAN single point with band energies, 3 runs (cell with vacuum): from 36 s (60 atoms, 20 k-points, bands at 29 k-points) to 76 s (100 atoms, 16 k-points, bands at 20 k-points) on 16 vCPUs (AMD EPYC), summing to 2.9 min.", "r²SCAN single point with band energies, 2 runs (20 atoms, bands at 1 k-point): 7 s (45 k-points) and 8 s (36 k-points) on 4 vCPUs (AMD EPYC).", "HSE06 single point with band energies (20 atoms, 36 k-points, bands at 1 k-point): 15 s on 16 vCPUs (AMD EPYC).", "HSE06 single point, 3 runs (cell with vacuum): from 3.0 min (40 atoms, 6 k-points) to 7.1 min (60 atoms, 6 k-points) on 16 vCPUs (AMD EPYC), summing to 17 min.", "Together these used 14 vCPU-hours.", "These runs were for 3 cuts of its faces together."]}}